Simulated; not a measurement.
{"formula": "Cs2PuTa3O12", "space_group": "R-3m", "property": "magnetic ground state among collinear orders", "method": {"name": "r²SCAN", "program": "dft", "known_error": "On compounds of Ce, Yb and the actinides in our tests, it told rightly whether a magnet has a net moment or is an antiferromagnet in 29 of 41, and gave moments to 30 of 43 that have no magnetic order."}, "notes": ["The moments are spins alone, and a site's is that within a sphere whose radius is about 0.4 of its atom's shortest bond.", "A label such as O2 counts that element's sites, in the structure's order.", "The values with spin–orbit coupling rest on a further run, with no atom moved and the spins started along c. All the others leave it out. A small change in an actinide's spin doesn't show that the coupling matters little.", "A partly filled 5f shell has several states in r²SCAN, and a calculation can end in one that is up to 0.1 eV per atom above the lowest, with another gap and another ranking of the magnetic orders.", "The moments on plutonium are the spins alone, without the orbital moment, which opposes the spin and is usually as large or larger. The real moments on plutonium, and their order, may be quite different, or they may vanish.", "r²SCAN puts the filled 5f levels of plutonium too high and the empty ones too low, so the real gap may be much wider than r²SCAN's, as it was by 1.5 to 2 eV in our tests of three dioxides.", "With spin–orbit coupling a gap in r²SCAN is usually too narrow, so it needn't be nearer the real one than the gap without."], "caution": "Some of these results are doubtful; see the notes after them.", "structure": {"cell": {"a": 7.407, "c": 18.676}, "sites": [["Cs", "6c", 0, 0, 0.3843], ["Pu", "3a", 0, 0, 0], ["Ta", "9d", 0.5, 0, 0.5], ["O", "18h", 0.1244, 0.8756, 0.1852], ["O", "18h", 0.127, 0.873, 0.9384]], "relaxed_in": "r²SCAN", "starting_structure": "a calculated one from the Alexandria database"}, "values": {"magnetic_order": "antiferromagnetic", "kind_of_order_is_decided_in_this_method": true, "net_moment_μB_per_formula_unit": 0.0, "site_moments_μB": {"Pu": [1.17, -1.17], "O2": [0.06, -0.06]}, "with_spin_orbit": {"sizes_of_spin_moments_μB": {"Pu": 1.08}}, "without_it_on_the_same_k_points": {"sizes_of_spin_moments_μB": {"Pu": 1.17}}, "list_of_orders": [{"order": "the ground state's order (spins opposed in none of the Pu–Pu pairs at 7.41 Å and all at 7.55 Å)", "energy_meV_per_magnetic_atom": -2.0}, {"order": "spins opposed in 2/3 of the Pu–Pu pairs at 7.41 Å and 2/3 at 7.55 Å", "energy_meV_per_magnetic_atom": -1.4}, {"order": "spins opposed in 2/3 of the Pu–Pu pairs at 7.41 Å and 1/3 at 7.55 Å", "energy_meV_per_magnetic_atom": -0.7}, {"order": "parallel spins", "energy_meV_per_magnetic_atom": 0}]}, "ground_state": {"method": "r²SCAN", "program": "dft", "energy_above_hull_meV_per_atom": 16}, "notes_on_the_results": {"notes": ["By their coarse meshes of k-points, the list's energies can be several meV off.", "Spins are parallel out to 7.41 Å, and opposed in all of the Pu–Pu pairs at 7.55 Å and in all at 10.58 Å. The spins form alternating (001) layers, 6.2 Å apart. With its spins parallel, the net moment is 1.00 μB per formula unit, which counts the spin outside the spheres too. The spins lie 7.4 Å or more apart and hardly couple, so they would be paramagnetic at all but the lowest temperatures.", "This is the lowest state found from five collinear starts. The list's distances and energies, per Pu, are from rougher runs with fewer k-points, on the structure relaxed from parallel spins. With the full k-points, and relaxed only where that promised a gain, this state lies 2.0 meV per Pu below parallel spins. Relaxing this order promised next to no gain, so its structure is the one to which the parallel start relaxed. The list leaves out the state without moments, which lies at +706.", "The ground state's band edges weren't searched for again with spin–orbit coupling, so its gap with that may be too wide."]}}